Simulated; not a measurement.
{"formula": "SrRuSbO6", "space_group": "P312", "property": "magnetic ordering temperature, exchange couplings and magnons", "method": {"name": "r²SCAN fit to collinear orders' energies, with a classical Monte Carlo", "program": "The DFT code and UppASD 6.0.2", "known_error": "On insulators in our tests, it came within a quarter of the measured ordering temperature for 8 of 17, and was mostly too high."}, "notes": ["These values belong to the calculated collinear order, which may well not be the real one, and another order would have others.", "The couplings are from the energies of collinear orders, with the relaxed crystal held. 16 runs were made, in cells of up to 36 atoms. The k-meshes have 18 to 48 points.", "The model leaves out anisotropy, which can hold a collinear order against a small gain.", "The Curie–Weiss temperature is much rougher than an ordering temperature, and can have the wrong sign where couplings compete.", "A coupling's neighbours are the number of such pairs that an atom of its first site has, on average.", "With the same couplings, quantum spins S would have mean-field and Curie–Weiss temperatures (S + 1)/S times as large as these classical ones.", "The values leave out spin–orbit coupling.", "The remaining notes are on the crystal's structure and ground state.", "The magnetic orders were compared without spin–orbit coupling, which is strong on Ru, and can change which is lowest.", "r²SCAN can choose the wrong magnetic order, or give one to a crystal that really has none."], "caution": "Some of these results are doubtful; see the notes after them.", "values": {"neel_temperature_K": null, "mean_field_temperature_K": null, "curie_weiss_temperature_K": -146, "model_keeps_the_order": false, "magnon_bandwidth_meV": null, "mean_spins_with_what_they_induce_μB": {"Ru": 3.0}, "chief_couplings": [{"pair": "Ru–Ru", "distance_Å": 5.24, "neighbours": 6, "spins": "67% opposed", "J_meV": -5.8}, {"pair": "Ru–Ru", "distance_Å": 5.37, "neighbours": 2, "spins": "opposed", "J_meV": -0.57}, {"pair": "Ru–Ru", "distance_Å": 7.51, "neighbours": 6, "spins": "33% opposed", "J_meV": -0.29}]}, "structure": {"cell": {"a": 5.244, "c": 5.373}, "sites": [["Sr", "1a", 0, 0, 0], ["Ru", "1d", "1/3", "2/3", 0.5], ["Sb", "1f", "2/3", "1/3", 0.5], ["O", "6l", 0.0053, 0.3781, 0.7024]], "relaxed_in": "r²SCAN", "starting_structure": "a calculated one from the Alexandria database"}, "ground_state": {"method": "r²SCAN", "program": "dft", "energy_above_hull_meV_per_atom": 22, "magnetic_order": "antiferromagnetic"}, "notes_on_the_results": {"notes": ["They are fitted to E = −Σ J e·e over pairs of unit vectors, so a positive J favours parallel spins. There are 5 couplings, out to 9.1 Å, which take in those of longer bonds. Of the couplings, 2 are too small to tell from none, and taken as none. The fit misses the energies by 0.18 meV per spin, where those energies span 25 meV per spin.", "All of one atom's couplings add up to: Ru +12.2 meV. In such a sum each counts as positive where it favours this order. In the model, parallel spins lie 25 meV per spin above this order, with the structure held.", "Cooled in UppASD, the model ends in a spiral or canted state, 3.4 meV per spin below this order. That gain is 35.7% of the cooled state's energy. In that state the Ru–Ru pairs at 5.24 Å that are parallel in this order have a mean cosine of −0.50, and the Ru–Ru pairs at 5.24 Å that are opposed in this order have a mean cosine of −0.50.", "In a classical Monte Carlo (UppASD) the cooled state orders at 34 K, against 73 K in mean field. Since that state isn't the collinear order that was calculated, neither of its temperatures is given as a value.", "The remaining notes are on the crystal's structure and ground state.", "A non-collinear magnetic order, of which none was calculated, is likely to be lower.", "Without a U, the gap in r²SCAN of a compound with moments on an open d shell can be several times too narrow."]}, "run_times": {"this_property": ["r²SCAN single point, 6 runs (18 atoms, spin-polarised): from 17 s (48 k-points) to 32 s (36 k-points) on 4 vCPUs (AMD EPYC), summing to 2.6 min.", "r²SCAN single point, 10 runs (36 atoms, spin-polarised): from 14 s to 22 s (both of those: 18 k-points) on 16 vCPUs (AMD EPYC), summing to 2.9 min.", "UppASD, classical Heisenberg Monte Carlo temperature scan with the model's ground state (2 spins and 14 couplings per cell, supercells of some thousands of spins): 68 s on 16 vCPUs (AMD EPYC).", "Together these used 75 vCPU-minutes."]}}